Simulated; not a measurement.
{"formula": "BaRh2Si9", "space_group": "C2/c", "property": "point defect", "of": {"defect": "Ba vacancy"}, "method": {"name": "HSE06 supercell at one k-point, with the atoms held where r²SCAN left them after a search in PBEsol, and corrected for its size", "program": "VASP 6.6.1, with our DFT code for the band gap and the permittivities, and pydefect 0.10.1 for the correction"}, "notes": ["Charges from +2 to −2 were calculated, in a supercell of 96 atoms whose images lie 12.5 Å apart. There, at one mean-value k-point, away from Γ, VASP relaxed eight defect structures with PBEsol, and then, with r²SCAN, the best at each charge that the defect held. A relaxation stops, often at its first step in the second functional, once it is predicted to gain under 4 meV more in the first or 8 meV in the second, and that gain is counted. One that runs out of steps may have up to 50 meV left. The size correction (after Kumagai and Oba) uses a static permittivity of 30 to 45 by axis, from our DFT code's perturbation theory with r²SCAN. That functional gives this crystal a direct gap of only 0.30 eV, so the permittivity is a rough one, from a coarse k-mesh that avoids the points of high symmetry.", "This method can miss carriers that trap themselves on low-spin Co in its oxides, so it may miss one on Rh here, and a shallow level may in truth be deep.", "A shallow level's depth isn't the hybrid's own, since the model takes its mass and permittivity from the study in r²SCAN.", "The remaining notes are on the crystal's structure and ground state.", "In an intermetallic compound, boride, carbide or silicide of a transition metal, the gap in r²SCAN can be too wide as well as too narrow."], "caution": "Some of these results are doubtful; see the notes after them.", "structure": {"cell": {"a": 6.235, "b": 21.366, "c": 6.249, "beta": 90.36}, "sites": [["Ba", "4e", 0, 0.1869, 0.25], ["Rh", "4e", 0, 0.569, 0.25], ["Rh", "4e", 0, 0.9318, 0.25], ["Si", "4e", 0, 0.7504, 0.25], ["Si", "8f", 0.0006, 0.3402, 0.5248], ["Si", "8f", 0.1264, 0.0435, 0.1113], ["Si", "8f", 0.128, 0.4555, 0.3889], ["Si", "8f", 0.2267, 0.159, 0.7528]], "relaxed_in": "r²SCAN", "starting_structure": "a calculated one from the Materials Project"}, "values": {"host_band_gap_eV": 0.34, "stable_charges": [0, -1, -2], "transition_levels": [{"charges": "0/-1", "above_valence_band_eV": 0.0, "below_conduction_band_eV": 0.34, "kind": "shallow acceptor"}, {"charges": "-1/-2", "above_valence_band_eV": 0.01, "below_conduction_band_eV": 0.33, "kind": "shallow acceptor"}]}, "ground_state": {"method": "r²SCAN", "program": "our DFT code", "energy_above_hull_meV_per_atom": 11, "magnetic_order": "none"}, "notes_on_the_results": {"notes": ["VASP then ran HSE06 on two of the defect's structures and on the perfect cell, with the atoms held. Those are the states that were stable in r²SCAN or might become so, and the hybrid hasn't tested any other charge. The valence-band top is the perfect cell's highest level, moved by r²SCAN's step from its k-point to the true top, and the gap of 0.3 eV is HSE06's by our DFT code.", "As the Fermi level rises through the gap, the defect's charge goes from 0 to −1, then −2. (0/−1) is shallow: no deeper state of its hole was found, and a hydrogen-like model with a calculated band mass of 0.33 free-electron masses binds it by under 0.01 eV. (−1/−2) is shallow: no deeper state of its hole was found, and a hydrogen-like model with a calculated band mass of 0.33 free-electron masses binds it by roughly 0.014 eV. No positive state was found to be stable in the gap.", "Counting from the valence-band top, the study from r²SCAN's energies, in the same gap, has (0/−1) shallow, under 0.01 eV from the valence-band top by a hydrogen-like model; (−1/−2) shallow, about 0.014 eV from the valence-band top by a hydrogen-like model.", "At a charge of −2, its 18 nearest Si (at first 3.28 to 3.71 Å away) move about 0.05 Å inwards.", "In HSE06 some of the charge is in a band at a charge of −1, so that state is left out.", "These further numbers aren't settled. A state at a charge of −1 isn't counted, since some of the charge is in a band. If it is counted, then by HSE06's own states, at −1 and −2, (−1/−2) lies 0.12 eV above the valence-band top. The energy of so spread a hole depends on the cell. At its one k-point, the perfect crystal's highest filled level lies 0.13 eV below the valence-band top, and the hole gains up to 0.08 eV by exchange with itself."], "on_the_method": {"known_error": "This sort of defect wasn't checked systematically, but donors' levels deeper than 0.1 eV were 0.3 eV from measured ones on average, and anion vacancies' 0.5 eV."}}, "run_times": {"this_property": ["Our DFT code, r²SCAN single point (24 atoms, 24 k-points): 6 s on 4 vCPUs (AMD EPYC 9R45).", "Our DFT code, HSE06 single point with band energies, 3 runs (24 atoms, 36 k-points): from 2.4 min (bands at 5 k-points) to 3.9 min (bands at 10 k-points) on 32 vCPUs, summing to 8.8 min.", "Our DFT code, r²SCAN single point with band energies (24 atoms, 48 k-points, bands at 4 k-points): 24 s on 4 vCPUs (Intel Xeon Platinum 8375C).", "Our DFT code, r²SCAN DFPT permittivity and Born charges with their ground state (24 atoms, 36 k-points): 35 min on 4 vCPUs (Intel Xeon).", "Our DFT code, r²SCAN DFPT Γ-point phonons with their ground state (24 atoms, 36 k-points): 3.8 min on one H100 GPU.", "pydefect, finite-size charge corrections, 9 runs: 2 to 4 s each on 4 vCPUs, summing to 23 s.", "Its runs, timed or not, include those on the perfect crystal, and the semilocal search for the defect's structures."]}}